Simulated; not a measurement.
{"material": "amorphous SiO₂/largely crystalline HfO₂ with an oxide layer of 50% Al and 50% B", "family": "dipole layers between amorphous silica and largely crystalline hafnia", "design": {"dopant": "Al", "codopant": "B", "share": 50}, "added_cations_1e14_per_cm2": {"Al": 3.63, "B": 3.63}, "method": "Learned potentials made this structure. NEP89 quenched the two films, and PET-MAD relaxed them, and then, with every mass set to 25 u, melted the middle of the stack at 5000 K, held it at 3200 K for 4.5 ps, cooled it to 1400 K in 9 ps and then to 100 K, and relaxed it. r²SCAN at 500 eV (PAW, Γ point, dipole correction) then relaxed it for up to 12 steps, towards 0.12 eV/Å. Atoms tagged 0 stayed where the potentials put them, and those tagged 2 moved as one body. The undoped stacks' and crystalline oxides' values were calculated beforehand in the DFT code, with the same PAW files. A threshold shift is the vacuum step of a blank, which is the same stack with a layer of HfO₂, less this stack's.", "check_against_measurements": "This method missed its check: for six elements, differences between mean shifts were 0.32 V off, where 0.25 was allowed and predicting no change gives 0.44. That supports a large change's direction, and not its size. The other quantities are unchecked. Measured with Al alone, in other stacks: +40 mV for each 10¹⁴/cm² (Suarez-Segovia et al., IEEE Electron Device Letters), and +0.12 V for 0.56 nm of its oxide (Zheng et al., IEEE Transactions on Electron Devices, 2022). No measured shift was compared for B.", "limits": "There is no silicon channel, gate metal or fixed charge, and the layer was put at the interface by hand. The potentials have no explicit long-range electrostatics. PET-MAD's energies favour large dipoles more than r²SCAN's do, so it probably exaggerates differences between layers. The slab's free faces can set its gap. The melt's height is fixed by an assumed volume for each oxide, which the added thickness mostly repeats.", "note": "This is one small glass. Its step scatters from glass to glass by 0.6 to 1.2 V, depending on the layer, so only the mean of many is a prediction. A state's shares are as the DFT code divides it among the atoms, and another division would give other shares.", "zero_of_the_shifts": "The blank only adds HfO₂ to HfO₂, which should shift nothing, yet its vacuum step lies 0.26 ± 0.05 V from that of the stack with no layer, for an unknown cause. So the zero of these shifts is unsure by about that much, and those from the blank were mostly more negative than the measured ones.", "threshold_shift_of_all_cells_V": {"mean": 0.003, "standard_error": 0.094, "cells": 128, "mean_from_the_stack_with_no_layer": 0.268}, "r2SCAN": {"vacuum_step_hafnia_less_silica_eV": -1.112, "slab_gap_eV": 4.428, "highest_filled_state_shares": {"O": 0.95, "Si": 0.0, "Hf": 0.04, "Al": 0.0, "B": 0.0}, "lowest_empty_state_shares": {"O": 0.37, "Si": 0.0, "Hf": 0.62, "Al": 0.01, "B": 0.0}, "threshold_shift_V": -0.71, "largest_force_left_eV_per_angstrom": 0.082, "dopants": {"Al": {"effective_coordination_number": 4.1, "oxygen_bond_angstrom": 1.792, "share_of_its_oxygens_on_Si": 0.53, "share_of_its_oxygens_on_Hf": 0.65}, "B": {"effective_coordination_number": 2.7, "oxygen_bond_angstrom": 1.345, "share_of_its_oxygens_on_Si": 0.45, "share_of_its_oxygens_on_Hf": 0.55}}, "Si_O_Si_bridges": 38, "oxygens_on_one_Si": 20, "O_O_bonds": 0}, "structure_from_the_learned_potentials": {"cell_angstrom": [10.5, 10.5, 28.0], "elements": "O O Si O O O O O O Si Si Si Si O O Si O Si O O O Si Si O O Si O O Si O O O O Si O Si Si O O Si O O O O O O O O Si O O O Si O O O O Si Si Si Si O Si Si O O O O O Si O O Hf O O Hf O Hf Hf O O O Hf Hf O O Hf O Hf O Hf O O O Hf O Hf O O O O O Hf O O O O O O O O O O O O O O O O Hf O O Hf Hf O O O Hf O O Hf Hf O O O Hf O O Hf Hf O Hf Hf Hf O O O Al O B O O O O B B O B O O Al Al Al O", "tags": "11001001010010001110111011101010100111100110100101100101011000010011101021212121212121112222221211111221222211121111211111121122221122221221212211111111111111111111", "positions_angstrom": [[1.826, 3.286, 12.149], [4.58, 8.518, 9.665], [0.344, 5.976, 5.954], [9.718, 9.804, 5.142], [5.1, 2.295, 10.257], [4.152, 6.838, 7.64], [7.251, 0.693, 5.026], [9.829, 2.014, 12.526], [0.529, 8.757, 7.261], [8.261, 9.378, 10.234], [0.458, 9.596, 8.633], [3.5, 6.407, 6.213], [9.416, 7.106, 14.206], [6.832, 5.11, 6.504], [0.654, 3.058, 7.685], [5.507, 4.121, 6.372], [8.704, 9.893, 11.684], [7.641, 0.045, 15.508], [7.823, 5.58, 8.904], [6.113, 8.684, 7.646], [2.934, 2.09, 8.641], [4.195, 3.061, 9.128], [8.093, 6.354, 10.316], [4.323, 5.068, 5.756], [0.758, 8.269, 11.661], [0.335, 6.655, 11.584], [8.138, 3.221, 14.785], [5.189, 3.599, 7.88], [1.292, 2.028, 8.708], [5.562, 2.706, 5.5], [7.344, 5.839, 11.656], [8.28, 10.356, 7.23], [7.164, 10.332, 9.489], [6.818, 10.139, 7.913], [4.544, 0.043, 5.11], [2.669, 4.505, 11.415], [4.253, 5.043, 13.954], [5.193, 10.437, 11.461], [9.603, 9.265, 9.369], [5.759, 1.071, 5.663], [3.595, 9.379, 7.26], [9.652, 8.664, 14.125], [7.621, 7.902, 10.197], [9.48, 6.137, 6.883], [3.355, 4.215, 9.968], [8.721, 3.647, 7.234], [3.735, 7.748, 5.251], [1.698, 9.175, 9.644], [0.486, 8.895, 5.626], [0.636, 2.444, 10.126], [9.734, 6.344, 10.457], [1.92, 6.02, 6.431], [4.563, 8.34, 8.065], [1.184, 0.561, 11.89], [1.916, 9.595, 5.182], [3.923, 4.888, 12.389], [0.292, 7.362, 5.057], [4.647, 8.916, 11.244], [5.438, 1.523, 11.66], [8.717, 0.44, 5.758], [3.476, 9.358, 5.632], [0.119, 4.393, 5.475], [10.071, 3.192, 6.469], [0.768, 2.104, 11.697], [9.642, 1.796, 5.756], [0.574, 0.648, 8.257], [2.865, 5.255, 14.729], [5.41, 6.122, 14.251], [6.861, 1.951, 12.302], [8.234, 5.179, 7.371], [8.597, 0.522, 14.241], [5.866, 0.78, 7.26], [6.59, 5.867, 21.447], [6.524, 5.248, 19.291], [4.841, 6.981, 21.156], [4.922, 9.687, 18.838], [6.589, 4.494, 22.919], [4.656, 4.584, 18.806], [1.343, 3.204, 22.547], [5.871, 8.254, 17.933], [3.092, 4.495, 22.918], [7.469, 2.787, 17.829], [8.341, 8.454, 22.543], [1.074, 4.043, 18.867], [1.344, 9.709, 20.96], [9.417, 4.388, 16.583], [6.37, 6.998, 16.508], [0.174, 8.642, 17.976], [3.09, 5.867, 21.444], [3.09, 9.744, 22.919], [10.091, 0.621, 21.443], [10.091, 4.497, 22.92], [3.091, 2.054, 22.974], [6.591, 7.304, 22.972], [10.171, 10.181, 12.976], [1.342, 4.458, 20.963], [10.102, 6.948, 17.485], [10.078, 5.652, 19.119], [4.894, 3.559, 14.474], [2.941, 3.172, 19.101], [10.149, 6.302, 12.999], [8.339, 4.459, 20.964], [8.341, 3.203, 22.547], [8.417, 0.225, 16.907], [10.091, 2.055, 22.971], [3.09, 7.303, 22.97], [4.841, 1.732, 21.156], [10.091, 7.306, 22.971], [9.813, 3.086, 18.909], [3.043, 8.845, 11.64], [4.786, 3.18, 17.348], [8.339, 9.708, 20.959], [6.624, 0.44, 19.302], [10.164, 0.463, 19.356], [6.43, 1.2, 15.36], [3.811, 9.372, 14.84], [8.34, 6.983, 21.155], [3.052, 8.542, 18.461], [4.617, 0.313, 17.223], [8.269, 4.606, 18.427], [3.197, 0.512, 19.316], [1.708, 3.433, 16.943], [6.365, 3.17, 16.138], [6.591, 0.618, 21.446], [1.613, 0.645, 17.248], [1.534, 6.071, 17.348], [10.09, 9.747, 22.913], [1.342, 8.454, 22.543], [4.841, 9.705, 20.962], [1.342, 1.735, 21.156], [8.428, 1.158, 18.654], [1.389, 9.951, 18.769], [4.842, 4.456, 20.961], [6.592, 2.054, 22.972], [6.592, 9.745, 22.918], [4.842, 8.451, 22.545], [8.136, 6.793, 17.52], [8.341, 1.734, 21.155], [3.091, 0.618, 21.447], [1.207, 4.846, 15.637], [1.341, 6.984, 21.154], [3.14, 1.816, 17.552], [10.09, 5.869, 21.447], [4.842, 3.202, 22.545], [10.328, 6.579, 15.481], [6.55, 9.302, 15.472], [1.43, 9.97, 14.279], [3.04, 6.87, 17.993], [3.064, 5.748, 19.364], [1.871, 8.833, 10.954], [4.32, 1.907, 12.83], [1.673, 5.791, 11.309], [6.775, 4.991, 16.626], [7.801, 6.851, 14.309], [2.616, 9.708, 14.53], [4.296, 2.286, 14.117], [4.509, 6.13, 17.303], [9.304, 3.808, 15.326], [5.517, 7.956, 12.186], [3.872, 1.531, 15.158], [6.538, 6.751, 12.942], [5.007, 0.013, 15.542], [8.249, 2.075, 13.323], [10.421, 3.799, 14.562]]}, "structure_after_r2SCAN": {"cell_angstrom": [10.5, 10.5, 28.0], "elements": "O O Si O O O O O O Si Si Si Si O O Si O Si O O O Si Si O O Si O O Si O O O O Si O Si Si O O Si O O O O O O O O Si O O O Si O O O O Si Si Si Si O Si Si O O O O O Si O O Hf O O Hf O Hf Hf O O O Hf Hf O O Hf O Hf O Hf O O O Hf O Hf O O O O O Hf O O O O O O O O O O O O O O O O Hf O O Hf Hf O O O Hf O O Hf Hf O O O Hf O O Hf Hf O Hf Hf Hf O O O Al O B O O O O B B O B O O Al Al Al O", "tags": "11001001010010001110111011101010100111100110100101100101011000010011101021212121212121112222221211111221222211121111211111121122221122221221212211111111111111111111", "positions_angstrom": [[1.805, 3.33, 12.159], [4.548, 8.506, 9.656], [0.344, 5.976, 5.954], [9.718, 9.804, 5.142], [5.1, 2.191, 10.112], [4.152, 6.838, 7.64], [7.251, 0.693, 5.026], [9.793, 2.025, 12.381], [0.529, 8.757, 7.261], [8.257, 9.368, 10.197], [0.458, 9.596, 8.633], [3.5, 6.407, 6.213], [9.315, 7.066, 14.052], [6.832, 5.11, 6.504], [0.654, 3.058, 7.685], [5.507, 4.121, 6.372], [8.718, 9.924, 11.614], [7.541, -0.053, 15.253], [7.764, 5.58, 8.87], [6.113, 8.684, 7.646], [2.953, 2.036, 8.516], [4.182, 3.004, 9.052], [8.062, 6.342, 10.267], [4.323, 5.068, 5.756], [0.732, 8.233, 11.579], [0.302, 6.633, 11.458], [8.012, 3.178, 14.608], [5.189, 3.599, 7.88], [1.324, 2.013, 8.666], [5.562, 2.706, 5.5], [7.31, 5.781, 11.58], [8.28, 10.356, 7.23], [7.152, 10.331, 9.484], [6.818, 10.139, 7.913], [4.544, 0.043, 5.11], [2.637, 4.496, 11.326], [4.146, 5.04, 13.831], [5.177, 10.391, 11.456], [9.592, 9.232, 9.329], [5.759, 1.071, 5.663], [3.595, 9.379, 7.26], [9.438, 8.638, 13.982], [7.606, 7.898, 10.206], [9.48, 6.137, 6.883], [3.315, 4.126, 9.902], [8.721, 3.647, 7.234], [3.735, 7.748, 5.251], [1.707, 9.202, 9.631], [0.486, 8.895, 5.626], [0.751, 2.43, 10.109], [9.706, 6.33, 10.33], [1.92, 6.02, 6.431], [4.563, 8.34, 8.065], [1.222, 0.588, 11.964], [1.916, 9.595, 5.182], [3.911, 4.94, 12.246], [0.292, 7.362, 5.057], [4.615, 8.886, 11.228], [5.414, 1.487, 11.538], [8.717, 0.44, 5.758], [3.476, 9.358, 5.632], [0.119, 4.393, 5.475], [10.071, 3.192, 6.469], [0.786, 2.113, 11.684], [9.642, 1.796, 5.756], [0.574, 0.648, 8.257], [2.736, 5.321, 14.522], [5.329, 6.084, 14.163], [6.828, 1.928, 12.16], [8.234, 5.179, 7.371], [8.568, 0.539, 14.094], [5.866, 0.78, 7.26], [6.4, 5.685, 21.149], [6.337, 5.108, 19.018], [4.651, 6.798, 20.858], [4.739, 9.545, 18.53], [6.398, 4.312, 22.621], [4.479, 4.421, 18.531], [1.152, 3.021, 22.249], [5.665, 8.129, 17.602], [2.902, 4.312, 22.62], [7.342, 2.652, 17.595], [8.151, 8.271, 22.245], [0.922, 3.923, 18.561], [1.153, 9.526, 20.662], [9.307, 4.345, 16.384], [6.232, 6.833, 16.242], [-0.006, 8.521, 17.679], [2.899, 5.685, 21.147], [2.9, 9.562, 22.621], [9.901, 0.438, 21.145], [9.9, 4.314, 22.622], [2.901, 1.871, 22.676], [6.401, 7.121, 22.674], [10.138, 10.176, 12.936], [1.152, 4.276, 20.665], [9.918, 6.811, 17.284], [9.898, 5.51, 18.904], [4.699, 3.535, 14.35], [2.748, 3.02, 18.8], [10.07, 6.289, 12.846], [8.149, 4.276, 20.666], [8.151, 3.021, 22.249], [8.268, 0.094, 16.675], [9.901, 1.873, 22.673], [2.9, 7.121, 22.672], [4.651, 1.55, 20.859], [9.901, 7.124, 22.673], [9.683, 2.94, 18.638], [3.013, 8.815, 11.634], [4.669, 2.981, 17.142], [8.149, 9.526, 20.661], [6.429, 0.288, 19.011], [9.994, 0.304, 19.065], [6.327, 1.102, 15.085], [3.788, 9.227, 14.517], [8.15, 6.801, 20.858], [2.865, 8.39, 18.158], [4.45, 0.158, 16.908], [8.109, 4.474, 18.216], [3.02, 0.368, 19.009], [1.586, 3.307, 16.603], [6.237, 3.025, 15.932], [6.4, 0.435, 21.148], [1.439, 0.51, 16.932], [1.345, 5.892, 17.159], [9.9, 9.564, 22.615], [1.152, 8.271, 22.245], [4.65, 9.523, 20.664], [1.152, 1.553, 20.858], [8.255, 1.013, 18.417], [1.214, 9.82, 18.459], [4.652, 4.274, 20.663], [6.401, 1.871, 22.675], [6.401, 9.562, 22.62], [4.651, 8.269, 22.247], [7.965, 6.668, 17.303], [8.15, 1.552, 20.857], [2.9, 0.436, 21.149], [1.085, 4.787, 15.391], [1.15, 6.801, 20.856], [2.97, 1.672, 17.24], [9.9, 5.686, 21.149], [4.652, 3.02, 22.247], [10.236, 6.534, 15.295], [6.462, 9.213, 15.161], [1.336, 9.634, 14.165], [2.88, 6.712, 17.723], [2.89, 5.588, 19.084], [1.857, 8.805, 10.923], [4.258, 1.971, 12.609], [1.635, 5.769, 11.171], [6.645, 4.842, 16.393], [7.72, 6.735, 14.196], [2.561, 9.459, 14.271], [4.166, 2.26, 13.912], [4.334, 5.954, 17.029], [9.163, 3.792, 15.123], [5.477, 7.902, 12.136], [3.749, 1.429, 14.889], [6.48, 6.683, 12.846], [4.921, -0.099, 15.244], [8.216, 2.067, 13.157], [10.247, 3.82, 14.313]]}, "run_times": ["melt and quench of 2 cells with the learned potential PET-MAD, 64 runs (164 atoms): 2,103 to 6,297 s each on 4 vCPUs (AMD EPYC, Intel Xeon).", "r²SCAN relaxation, 128 runs (164 atoms): 118 to 925 s each on 16 vCPUs (AMD EPYC, Intel Xeon).", "HSE06 single point, 4 runs (164 atoms): 369 to 558 s each on 16 vCPUs (AMD EPYC)."]}